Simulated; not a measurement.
{"formula": "ZnWO4", "space_group": "P2/c", "property": "the optical frequencies, with the atoms that move in each", "method": {"name": "lattice dynamics at Γ, starting from the crystal as relaxed in LAK", "program": "VASP 6.6.1", "run_in": "LAK", "as_run": ["VASP calculated the vibrations at Γ from displacements in LAK, for the relaxed crystal."], "in_general": "The harmonic frequencies at the zone centre of the primitive cell are calculated in the ground state's own method and magnetic order, for a metal or an insulator. They leave out the longitudinal shift, anharmonicity and the rest of the zone, so they can't show that a crystal is stable. Against 15 or more crystals' measurements, r²SCAN's and HSE06's highest frequency was typically 2 or 3% off, more if soft. Our DFT code gives the force constants, or VASP the forces on displaced atoms, from which our own scripts take them. The scripts impose the crystal's symmetry and the acoustic sum rule, and find the modes."}, "notes": ["VASP calculated the vibrations at Γ from displacements in LAK, for the relaxed crystal."], "values": {"lowest_optical_vibration_at_Γ_in_cm⁻¹": 82, "highest_vibration_at_Γ_without_the_longitudinal_shift_in_cm⁻¹": 905}, "structure": {"cell": {"a": 4.709, "b": 5.794, "c": 4.94, "beta": 90.74}, "sites": [["Zn", "2e", 0, 0.1857, 0.25], ["W", "2f", 0.5, 0.6852, 0.25], ["O", "4g", 0.2452, 0.1246, 0.5962], ["O", "4g", 0.2842, 0.3946, 0.0605]], "relaxed_in": "LAK", "starting_structure": "a measured one from the Crystallography Open Database"}, "notes_on_the_results": {"notes": ["Optical vibrations at Γ in cm⁻¹, each with the element that has the largest share of its kinetic energy: 82 (77% W), 121 (64% Zn), 140 (50% Zn), 143 (70% Zn), 148 (79% Zn), 172 (77% Zn), 179 (75% Zn), 185 (57% W), 192 (71% O), 238 (81% O), 260 (86% O), 272 (98% O), 275 (39% W), 279 (65% O), 316 (97% O), 317 (98% O), 342 (85% O), 346 (98% O), 354 (91% O), 408 (98% O), 426 (100% O), 448 (98% O), 500 (98% O), 504 (97% O), 537 (100% O), 546 (90% O), 655 (95% O), 665 (98% O), 707 (96% O), 757 (89% O), 782 (91% O), 863 (99% O), 905 (96% O). In a polar crystal these are the transverse frequencies.", "Each element's frequency in cm⁻¹, if one of its atoms moved in every primitive cell, all in step, with the other atoms held, as a root mean square over sites and directions: Zn 169, W 255 and O 513. The root mean square of all the frequencies at Γ, with the three acoustic ones as zero, is 437 cm⁻¹."]}, "run_times": {"this_calculation": ["VASP, LAK forces in one displaced cell for Γ phonons, 20 runs (12 atoms, 72 k-points): 79 s to 2.6 min each on 16 vCPUs, summing to 34 min."]}}